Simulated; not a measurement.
{"formula": "Sc8CoPt2", "space_group": "C2/m", "property": "magnetic ground state among collinear orders", "method": {"name": "r²SCAN", "program": "dft", "known_error": "On metals of V to Ni other than oxides and halides in our tests, it told rightly whether a magnet has a net moment or is an antiferromagnet in 82 of 96, made strong magnets' net moments 14% too large on average, and gave moments to 13 of 22 that have no magnetic order. Its competing phases and elements may have used any of our builds. Put on one zero, their energies agreed within 0.13 meV per atom in nine of ten, but about one magnetic run in fifty ended in another state."}, "notes": ["The moments are spins alone, and a site's is that within a sphere whose radius is about 0.4 of its atom's shortest bond.", "A label such as Sc1 counts that element's sites, in the structure's order.", "The values with spin–orbit coupling rest on a further run, with no atom moved and the spins started along c. All the others leave it out.", "Moments that are too large can reverse the polarisation's sign, as they do in iron.", "r²SCAN puts the magnetic metals Cr, Fe and Co too low in energy beside many of their compounds, so one that has been made can seem unstable, most of all where that element is among its competing phases.", "In our tests r²SCAN made most magnetic metals' net moments too large, a few by over half. A weak moment can be several times too large, and even a large one may not be real."], "caution": "Some of these results are doubtful; see the notes after them.", "values": {"magnetic_order": "ferrimagnetic", "kind_of_order_is_decided_in_this_method": true, "net_moment_μB_per_formula_unit": 0.1, "magnetisation_T": 0.005, "site_moments_μB": {"Sc1": 0.04, "Sc2": 0.09, "Sc3": 0.05, "Sc4": 0.09, "Co": -1.16}, "spin_polarisation_at_fermi_level_percent": -26, "with_spin_orbit": {"sizes_of_spin_moments_μB": {"Co": 1.15}}, "without_it_on_the_same_k_points": {"sizes_of_spin_moments_μB": {"Co": 1.15}}, "list_of_orders": [{"order": "parallel spins on Co", "energy_meV_per_magnetic_atom": 0}, {"order": "spins opposed in all of the Co–Co pairs at 4.69 Å, none at 6.35 Å and half at 8.27 Å", "energy_meV_per_magnetic_atom": 7.8}, {"order": "spins opposed in none of the Co–Co pairs at 4.69 Å, none at 6.35 Å and all at 8.27 Å", "energy_meV_per_magnetic_atom": 11.6}, {"order": "spins opposed in all of the Co–Co pairs at 4.69 Å, half at 6.35 Å and half at 8.27 Å", "energy_meV_per_magnetic_atom": 15.7}]}, "structure": {"cell": {"a": 15.87, "b": 4.69, "c": 6.348, "beta": 109.28}, "sites": [["Sc", "4i", 0.0976, 0, 0.4406], ["Sc", "4i", 0.163, 0, 0.9561], ["Sc", "4i", 0.3015, 0, 0.7081], ["Sc", "4i", 0.4726, 0, 0.2087], ["Co", "2a", 0, 0, 0], ["Pt", "4i", 0.3181, 0, 0.3064]], "relaxed_in": "r²SCAN", "starting_structure": "a guess, made by putting other elements into another crystal's structure, and relaxing or resizing it with learned potentials"}, "ground_state": {"method": "r²SCAN", "program": "dft", "energy_above_hull_meV_per_atom": 5}, "notes_on_the_results": {"notes": ["By their coarse meshes of k-points, the list's energies can be several meV off.", "The polarisation is averaged over about 0.1 eV, and is negative since it favours the minority spin.", "The sites' moments are largely cancelled by an opposed spin that is spread over the other atoms and between them.", "This is the lowest state found from eight collinear starts. The list's distances and energies, per Co, are from rougher runs with fewer k-points, on the structure relaxed from parallel spins. With the full k-points, and relaxed only where that promised a gain, the best other state whose large spins aren't parallel lies 9.1 meV per Co higher. The list leaves out further states, from +21 up."]}}